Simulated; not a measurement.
{"formula": "Ti4Cr4Si7", "space_group": "I4/mmm", "property": "relaxed structure and formation energy", "method": {"name": "r²SCAN", "program": "dft", "known_error": "On magnetic metals in our tests, it missed measured formation enthalpies by 0.08 eV per atom and volumes by 2% on average. Its competing phases and elements may have used any of our builds. Put on one zero, their energies agreed within 0.13 meV per atom in nine of ten, but about one magnetic run in fifty ended in another state."}, "notes": ["A learned potential took the relaxation's first steps, and DFT finished it. No distortion of lower symmetry was looked for, except any that an order of spins or orbitals brings, so the crystal may be unstable against one.", "The hull is built from a list of measured and predicted phases of these elements, in the same method. Most of those were relaxed by a learned potential and then loosely by DFT, which in a few left the potential's cell as it was.", "In our tests the cohesive energies of 22 transition metals missed by 0.4 eV per atom on average, and a compound carries its elements' errors in proportion.", "The states at the Fermi level are averaged over about 0.1 eV.", "A label such as Ti1 counts that element's sites, in the structure's order.", "The formation energy is relative to ω-Ti (lower in r²SCAN than its usual form), antiferromagnetic bcc Cr and diamond Si.", "Our list of phases has no other structure of this formula, so none was compared.", "r²SCAN puts the magnetic metals Cr, Fe and Co too low in energy beside many of their compounds, so one that has been made can seem unstable, most of all where that element is among its competing phases. In our tests, the formation energies of CoSb, Co₂P, Zr₂Co, HfCo₂, FeGe, FeSi and Cr₃Si lay about 0.1 to 0.2 eV per atom above measured ones, but those of Pt's alloys with Cr or Fe (CrPt₃, FePt, FePt₃ and Fe₃Pt) lay about as far below.", "r²SCAN can give a metal moments that are too large, or that the real one lacks, and can choose the wrong order."], "structure": {"cell": {"a": 12.949, "c": 4.937}, "sites": [["Ti", "8h", 0.3669, 0.3669, 0], ["Ti", "8i", 0.1892, 0, 0], ["Cr", "16k", 0.1509, 0.6509, 0.25], ["Si", "4e", 0, 0, 0.2502], ["Si", "8h", 0.1982, 0.1982, 0], ["Si", "8i", 0.4081, 0, 0], ["Si", "8j", 0.2185, 0.5, 0]], "relaxed_in": "r²SCAN", "before_relaxation": {"source": "a guess, made by putting other elements into a known structure and scaling its cell", "space_group": "I4/mmm", "cell": {"a": 12.665, "c": 4.98}, "sites": [["Ti", "8h", 0.3652, 0.3652, 0], ["Ti", "8i", 0.1901, 0, 0], ["Cr", "16k", 0.1485, 0.6485, 0.25], ["Si", "4e", 0, 0, 0.2511], ["Si", "8h", 0.2053, 0.2053, 0], ["Si", "8i", 0.4065, 0, 0], ["Si", "8j", 0.21, 0.5, 0]]}}, "values": {"formation_energy_eV_per_atom": -0.485, "energy_above_hull_meV_per_atom": 82, "cohesive_energy_eV_per_atom": 4.84, "band_gap_eV": 0.0, "states_at_fermi_level_per_eV_per_atom": 0.56, "unenhanced_sommerfeld_coefficient_mJ_per_K2_per_mol_of_atoms": 1.31, "density_g_per_cm3": 4.78, "volume_Å3_per_atom": 13.8, "magnetic_order": "antiferromagnetic", "kind_of_order_is_decided_in_this_method": true, "net_moment_μB_per_formula_unit": 0.0, "dimensions_of_bonding": 3, "is_polar": false, "nearest_neighbours_Å": {"Si–Si": 2.38, "Cr–Si": 2.39, "Ti–Si": 2.57}, "neighbours": {"Ti1": "7 Si (6 at 2.58 to 2.74 and 1 at 3.09 Å), 4 Cr at 3.07 Å and 6 Ti (4 at 3.10 and 2 at 3.45 Å)", "Ti2": "7 Si (2 at 2.57, 4 at 2.74 and 1 at 2.83 Å), 6 Ti (4 at 3.10 and 2 at 3.47 Å) and 4 Cr at 3.10 Å", "Cr": "6 Si (2 at 2.39, 2 at 2.43 and 2 at 2.47 Å), 2 Cr at 2.47 Å and 4 Ti (2 at 3.07 and 2 at 3.10 Å) [distorted icosahedron]", "Si1": "2 Si at 2.47 Å (180° apart) and 8 Ti (4 at 2.73 and 4 at 2.74 Å)", "Si2": "4 Cr at 2.39 Å and 5 Ti (2 at 2.57, 2 at 2.74 and 1 at 3.09 Å)", "Si3": "9 Si (1 at 2.38 and 8 at 2.96 to 3.07 Å), 4 Cr at 2.43 Å and 1 Ti at 2.83 Å", "Si4": "4 Cr at 2.47 Å, 4 Ti (2 at 2.58 and 2 at 2.74 Å) and 2 Si at 2.96 Å"}, "lowest_mixture_of_other_formulas": [{"formula": "Ti2Cr4Si5", "space_group": "Ibam", "share_of_atoms": 0.733, "formation_energy_eV_per_atom": -0.484, "structure_is_from": "the Materials Project"}, {"formula": "TiSi", "space_group": "Pnma", "share_of_atoms": 0.267, "formation_energy_eV_per_atom": -0.796, "structure_is_from": "the Materials Project"}], "energy_above_that_mixture_meV_per_atom": 82}, "run_times": {"relaxation_and_ground_state": ["The learned potential PET-OMat, first guess at the structure, which DFT may not use (30 atoms): 11 s on 4 vCPUs (AMD EPYC).", "r²SCAN single point, 3 runs (30 atoms): from 26 s (81 k-points, light settings) to 53 s (24 k-points, spin-polarised) on 4 vCPUs (Intel Xeon), summing to 2.2 min.", "r²SCAN single point, 38 runs (spin-polarised): from 14 s (30 atoms, 81 k-points, light settings) to 2.3 min (60 atoms, 48 k-points, light settings) on 16 vCPUs, summing to 39 min.", "r²SCAN relaxation, 4 runs (spin-polarised): from 53 s (30 atoms, 96 k-points, 5 steps) to 3.4 min (60 atoms, 72 k-points, 6 steps) on 16 vCPUs (Intel Xeon), summing to 7.2 min.", "r²SCAN single point, 3 runs (spin-polarised, light settings): from 2.0 min to 5.6 min (both of those: 30 atoms, 81 k-points) on 16 vCPUs (Intel Xeon), summing to 9.8 min.", "r²SCAN single point with band energies (60 atoms, 108 k-points, bands at 54 k-points, spin-polarised): 4.3 min on 16 vCPUs (Intel Xeon).", "Together these used 16 vCPU-hours."]}}